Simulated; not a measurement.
{"material": "amorphous SiO₂/largely crystalline HfO₂ with an oxide layer of 75% Ba and 25% Rb", "family": "dipole layers between amorphous silica and largely crystalline hafnia", "design": {"dopant": "Ba", "codopant": "Rb", "share": 25}, "added_cations_1e14_per_cm2": {"Ba": 5.44, "Rb": 1.81}, "method": "Learned potentials made this structure. NEP89 quenched the two films, and PET-MAD relaxed them, and then, with every mass set to 25 u, melted the middle of the stack at 5000 K, held it at 3200 K for 4.5 ps, cooled it to 1400 K in 9 ps and then to 100 K, and relaxed it. r²SCAN at 500 eV (PAW, Γ point, dipole correction) then relaxed it for up to 12 steps, towards 0.12 eV/Å. Atoms tagged 0 stayed where the potentials put them, and those tagged 2 moved as one body. The undoped stacks' and crystalline oxides' values were calculated beforehand in the DFT code, with the same PAW files. A threshold shift is the vacuum step of a blank, which is the same stack with a layer of HfO₂, less this stack's.", "check_against_measurements": "This method missed its check: for six elements, differences between mean shifts were 0.32 V off, where 0.25 was allowed and predicting no change gives 0.44. That supports a large change's direction, and not its size. The other quantities are unchecked. No measured shift was compared for Ba. No measured shift was compared for Rb.", "limits": "There is no silicon channel, gate metal or fixed charge, and the layer was put at the interface by hand. The potentials have no explicit long-range electrostatics. PET-MAD's energies favour large dipoles more than r²SCAN's do, so it probably exaggerates differences between layers. The slab's free faces can set its gap. The melt's height is fixed by an assumed volume for each oxide, which the added thickness mostly repeats.", "note": "This is one small glass. Its step scatters from glass to glass by 0.6 to 1.2 V, depending on the layer, so only the mean of many is a prediction. A state's shares are as the DFT code divides it among the atoms, and another division would give other shares.", "zero_of_the_shifts": "The blank only adds HfO₂ to HfO₂, which should shift nothing, yet its vacuum step lies 0.26 ± 0.05 V from that of the stack with no layer, for an unknown cause. So the zero of these shifts is unsure by about that much, and those from the blank were mostly more negative than the measured ones.", "threshold_shift_of_all_cells_V": {"mean": -1.419, "standard_error": 0.091, "cells": 123, "mean_from_the_stack_with_no_layer": -1.155}, "r2SCAN": {"vacuum_step_hafnia_less_silica_eV": 0.14, "slab_gap_eV": 3.275, "highest_filled_state_shares": {"O": 0.93, "Si": 0.0, "Hf": 0.05, "Rb": 0.01, "Ba": 0.02}, "lowest_empty_state_shares": {"O": 0.59, "Si": 0.1, "Hf": 0.01, "Rb": 0.06, "Ba": 0.24}, "threshold_shift_V": -1.195, "largest_force_left_eV_per_angstrom": 0.076, "dopants": {"Ba": {"effective_coordination_number": 4.48, "oxygen_bond_angstrom": 2.635, "share_of_its_oxygens_on_Si": 0.6, "share_of_its_oxygens_on_Hf": 0.45}, "Rb": {"effective_coordination_number": 4.52, "oxygen_bond_angstrom": 2.846, "share_of_its_oxygens_on_Si": 0.75, "share_of_its_oxygens_on_Hf": 0.38}}, "Si_O_Si_bridges": 43, "oxygens_on_one_Si": 10, "O_O_bonds": 0}, "structure_from_the_learned_potentials": {"cell_angstrom": [10.5, 10.5, 30.0], "elements": "O Si O O O Si Si Si Si O O Si O O Si O O Si O O O Si O O O O O Si Si Si O O O O O Si O Si O Si O O O Si Si O O O Si Si O O Si O Si O O O O O O Si O O Si O O O O O O Si Hf O O Hf O Hf O Hf O O Hf O Hf O O O O O Hf Hf Hf O O Hf O O O Hf O Hf O Hf O O O O Hf Hf Hf Hf O Hf O O O Hf O O O O O Hf O Hf O O O O Hf O O O O Hf O O O O O Hf O O O O Rb Ba Ba O O Ba O Ba Rb O O Ba Ba", "tags": "000101101000011110101101111000110100010111000001100111101000011001010111222211211122221111112221221122221111221112222112212122111112211121222211111111111111111", "positions_angstrom": [[9.705, 2.914, 5.442], [5.353, 4.503, 6.853], [2.316, 9.972, 5.966], [5.845, 3.838, 10.811], [0.91, 6.389, 7.782], [9.681, 4.514, 11.041], [6.071, 0.144, 11.593], [0.956, 6.766, 6.183], [2.303, 7.558, 11.801], [6.154, 0.969, 8.048], [7.594, 1.298, 5.88], [10.492, 2.656, 8.592], [0.578, 3.699, 7.496], [8.139, 8.477, 10.292], [4.675, 2.734, 10.992], [1.771, 7.321, 10.257], [2.054, 10.148, 10.485], [9.18, 1.547, 6.218], [5.403, 10.124, 10.227], [6.654, 5.392, 6.473], [0.698, 4.418, 11.787], [4.621, 8.801, 13.475], [1.204, 1.643, 8.97], [3.759, 9.889, 14.284], [0.361, 0.176, 13.838], [5.325, 1.592, 12.004], [8.635, 4.048, 12.116], [7.882, 5.614, 7.479], [3.874, 9.891, 6.503], [2.011, 6.292, 8.968], [1.177, 8.218, 12.786], [6.635, 6.237, 10.242], [5.508, 2.968, 6.336], [2.695, 5.967, 12.194], [10.183, 0.298, 5.869], [0.75, 9.684, 6.432], [4.953, 0.424, 5.8], [8.072, 6.962, 9.786], [9.308, 1.839, 7.817], [2.236, 4.67, 11.329], [9.965, 10.487, 10.205], [3.313, 3.417, 11.643], [0.666, 5.363, 5.36], [6.073, 1.426, 6.482], [3.725, 6.947, 6.665], [9.153, 5.271, 6.634], [5.13, 4.514, 8.474], [2.244, 4.858, 9.708], [7.957, 4.296, 16.261], [10.303, 4.247, 6.175], [4.221, 5.457, 6.208], [9.888, 3.428, 9.852], [0.959, 0.057, 9.438], [9.98, 8.334, 14.894], [6.305, 4.776, 9.569], [3.804, 10.355, 8.067], [9.382, 4.269, 17.138], [2.442, 7.147, 5.729], [4.506, 8.368, 6.428], [0.769, 9.697, 8.065], [0.193, 8.203, 5.966], [10.473, 9.109, 13.607], [7.661, 0.386, 11.344], [7.91, 7.113, 8.129], [4.909, 0.551, 9.017], [3.707, 8.315, 12.149], [7.689, 4.542, 8.7], [4.293, 1.928, 9.663], [3.37, 6.848, 8.262], [5.908, 9.6, 12.773], [9.297, 6.024, 10.388], [8.833, 9.729, 11.042], [0.896, 6.495, 24.202], [0.888, 2.493, 22.634], [0.896, 5.018, 22.818], [4.394, 1.241, 24.214], [9.624, 1.102, 20.913], [2.489, 10.178, 19.216], [2.645, 5.344, 24.634], [0.861, 2.297, 20.544], [4.43, 6.192, 18.718], [6.525, 4.496, 17.106], [6.143, 3.904, 23.108], [6.146, 0.093, 24.64], [0.892, 1.238, 24.213], [7.892, 10.272, 22.819], [8.03, 0.779, 18.976], [2.739, 1.169, 20.513], [6.257, 8.884, 20.907], [2.672, 6.378, 20.551], [6.166, 4.926, 19.107], [4.334, 2.48, 20.57], [7.894, 6.494, 24.204], [4.39, 7.742, 22.626], [0.894, 10.273, 22.812], [9.635, 4.847, 19.149], [2.642, 2.535, 24.588], [7.889, 2.494, 22.628], [5.214, 7.681, 14.434], [9.657, 10.153, 19.5], [6.146, 7.784, 24.581], [7.893, 1.243, 24.212], [4.395, 10.269, 22.825], [2.644, 3.902, 23.112], [0.701, 0.898, 18.949], [5.827, 1.188, 20.036], [9.639, 8.853, 21.012], [6.099, 3.624, 20.988], [6.144, 9.156, 23.11], [9.643, 9.159, 23.098], [6.36, 9.955, 19.075], [2.628, 4.914, 18.846], [6.129, 6.359, 20.64], [4.394, 6.489, 24.209], [2.638, 7.787, 24.579], [9.636, 2.538, 24.59], [7.89, 7.744, 22.619], [0.934, 7.417, 20.435], [2.619, 3.677, 20.934], [9.645, 5.349, 24.632], [4.393, 5.018, 22.819], [9.666, 3.622, 20.933], [9.644, 7.789, 24.569], [4.367, 7.495, 20.45], [4.39, 2.49, 22.629], [2.642, 9.155, 23.104], [2.596, 8.878, 20.976], [3.083, 0.482, 17.516], [9.665, 6.334, 20.677], [8.085, 8.757, 18.915], [7.917, 7.405, 20.482], [9.645, 0.094, 24.63], [6.144, 5.343, 24.632], [0.852, 8.884, 18.972], [4.343, 9.049, 19.1], [7.837, 2.21, 20.5], [2.639, 0.092, 24.633], [2.508, 4.378, 16.985], [7.893, 5.021, 22.816], [0.896, 7.743, 22.615], [6.141, 2.535, 24.583], [9.642, 3.906, 23.113], [7.915, 6.114, 18.824], [7.848, 3.589, 19.16], [9.248, 9.195, 12.491], [4.454, 3.555, 18.894], [0.549, 5.82, 15.221], [7.86, 7.843, 16.24], [2.446, 0.711, 12.604], [6.074, 9.919, 17.138], [0.88, 3.555, 19.002], [1.111, 2.312, 16.811], [8.133, 5.554, 15.267], [5.37, 2.053, 16.802], [6.482, 5.619, 13.132], [7.744, 2.846, 15.503], [0.854, 6.085, 18.777], [3.935, 8.536, 16.552], [8.714, 1.942, 13.439]]}, "structure_after_r2SCAN": {"cell_angstrom": [10.5, 10.5, 30.0], "elements": "O Si O O O Si Si Si Si O O Si O O Si O O Si O O O Si O O O O O Si Si Si O O O O O Si O Si O Si O O O Si Si O O O Si Si O O Si O Si O O O O O O Si O O Si O O O O O O Si Hf O O Hf O Hf O Hf O O Hf O Hf O O O O O Hf Hf Hf O O Hf O O O Hf O Hf O Hf O O O O Hf Hf Hf Hf O Hf O O O Hf O O O O O Hf O Hf O O O O Hf O O O O Hf O O O O O Hf O O O O Rb Ba Ba O O Ba O Ba Rb O O Ba Ba", "tags": "000101101000011110101101111000110100010111000001100111101000011001010111222211211122221111112221221122221111221112222112212122111112211121222211111111111111111", "positions_angstrom": [[9.705, 2.914, 5.442], [5.353, 4.503, 6.853], [2.316, 9.972, 5.966], [5.828, 3.774, 10.767], [0.91, 6.389, 7.782], [9.664, 4.531, 11.023], [6.097, 0.137, 11.597], [0.956, 6.766, 6.183], [2.338, 7.503, 11.775], [6.154, 0.969, 8.048], [7.594, 1.298, 5.88], [10.492, 2.656, 8.592], [0.578, 3.699, 7.496], [8.136, 8.474, 10.304], [4.642, 2.692, 10.97], [1.767, 7.309, 10.247], [2.066, 10.156, 10.48], [9.18, 1.547, 6.218], [5.44, 10.13, 10.215], [6.654, 5.392, 6.473], [0.686, 4.422, 11.757], [4.733, 8.621, 13.401], [1.204, 1.643, 8.97], [3.91, 9.599, 14.384], [0.458, -0.062, 13.996], [5.29, 1.555, 11.989], [8.592, 4.08, 12.075], [7.882, 5.614, 7.479], [3.874, 9.891, 6.503], [2.011, 6.292, 8.968], [1.227, 8.151, 12.767], [6.631, 6.218, 10.248], [5.508, 2.968, 6.336], [2.747, 5.923, 12.15], [10.183, 0.298, 5.869], [0.75, 9.684, 6.432], [4.953, 0.424, 5.8], [8.06, 6.959, 9.794], [9.308, 1.839, 7.817], [2.227, 4.637, 11.306], [9.969, 10.481, 10.195], [3.292, 3.377, 11.629], [0.666, 5.363, 5.36], [6.073, 1.426, 6.482], [3.725, 6.947, 6.665], [9.153, 5.271, 6.634], [5.13, 4.514, 8.474], [2.244, 4.848, 9.686], [7.495, 3.335, 16.149], [10.303, 4.247, 6.175], [4.221, 5.457, 6.208], [9.881, 3.426, 9.845], [0.964, 0.062, 9.44], [9.939, 8.028, 14.808], [6.306, 4.762, 9.574], [3.804, 10.355, 8.067], [8.921, 3.023, 16.944], [2.442, 7.147, 5.729], [4.506, 8.368, 6.428], [0.769, 9.697, 8.065], [0.193, 8.203, 5.966], [10.487, 8.918, 13.622], [7.691, 0.385, 11.37], [7.91, 7.113, 8.129], [4.909, 0.551, 9.017], [3.723, 8.306, 12.089], [7.689, 4.542, 8.7], [4.256, 1.91, 9.635], [3.37, 6.848, 8.262], [5.94, 9.554, 12.742], [9.313, 6.035, 10.354], [8.849, 9.718, 11.046], [0.468, 4.979, 24.043], [0.46, 0.977, 22.474], [0.468, 3.502, 22.659], [3.966, -0.275, 24.055], [9.21, -0.413, 20.759], [2.052, 8.643, 19.054], [2.218, 3.829, 24.475], [0.443, 0.78, 20.379], [3.987, 4.656, 18.646], [6.066, 3.268, 16.976], [5.716, 2.388, 22.949], [5.718, -1.423, 24.481], [0.465, -0.278, 24.054], [7.464, 8.756, 22.66], [7.621, -0.712, 18.816], [2.338, -0.336, 20.307], [5.817, 7.396, 20.74], [2.232, 4.873, 20.426], [5.728, 3.462, 19.015], [3.925, 0.968, 20.408], [7.467, 4.978, 24.045], [3.963, 6.226, 22.467], [0.466, 8.757, 22.653], [9.188, 3.352, 19.035], [2.215, 1.019, 24.429], [7.462, 0.979, 22.469], [5.346, 7.343, 14.113], [9.23, 8.655, 19.355], [5.719, 6.268, 24.422], [7.466, -0.273, 24.053], [3.967, 8.753, 22.666], [2.216, 2.387, 22.953], [0.291, -0.629, 18.803], [5.434, -0.323, 19.955], [9.208, 7.338, 20.845], [5.685, 2.134, 20.818], [5.716, 7.64, 22.95], [9.216, 7.643, 22.939], [5.931, 8.493, 18.95], [2.218, 3.403, 18.75], [5.685, 4.884, 20.534], [3.967, 4.973, 24.05], [2.21, 6.271, 24.42], [9.209, 1.023, 24.431], [7.462, 6.228, 22.46], [0.496, 5.906, 20.299], [2.204, 2.163, 20.756], [9.218, 3.834, 24.473], [3.966, 3.502, 22.66], [9.203, 2.097, 20.765], [9.217, 6.274, 24.41], [3.934, 6.002, 20.289], [3.963, 0.975, 22.47], [2.215, 7.639, 22.945], [2.185, 7.381, 20.79], [2.614, -1.058, 17.329], [9.251, 4.821, 20.559], [7.637, 7.274, 18.73], [7.49, 5.921, 20.343], [9.218, -1.421, 24.471], [5.717, 3.827, 24.473], [0.418, 7.35, 18.791], [3.937, 7.537, 18.858], [7.426, 0.727, 20.333], [2.212, -1.423, 24.474], [2.08, 2.991, 16.849], [7.466, 3.506, 22.658], [0.469, 6.228, 22.456], [5.713, 1.02, 24.424], [9.215, 2.39, 22.954], [7.489, 4.579, 18.804], [7.405, 2.041, 18.92], [9.315, 9.195, 12.481], [4.04, 2.017, 18.711], [0.164, 5.072, 15.989], [7.628, 7.27, 15.827], [2.544, 0.464, 12.693], [5.714, 8.668, 16.984], [0.432, 2.043, 18.847], [0.814, 0.768, 16.652], [7.718, 4.783, 15.434], [5.136, 0.771, 16.523], [6.105, 4.868, 13.317], [7.258, 2.11, 15.044], [0.423, 4.576, 18.661], [3.656, 7.467, 16.217], [8.926, 1.94, 13.379]]}, "run_times": ["melt and quench of 2 cells with the learned potential PET-MAD, 64 runs (159 atoms): 1,761 to 6,635 s each on 4 vCPUs (AMD EPYC, Intel Xeon).", "r²SCAN relaxation, 123 runs (159 atoms): 126 to 4,817 s each on 16 vCPUs (AMD EPYC, Intel Xeon).", "HSE06 single point, 4 runs (159 atoms): 655 to 1,001 s each on 16 vCPUs (Intel Xeon)."]}